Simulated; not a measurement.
{"formula": "SrYPt4Si4", "space_group": "P4mm", "property": "electron–phonon coupling and superconductivity", "method": {"name": "An attempt at harmonic phonons and their coupling to the electrons by linear response in r²SCAN, without spin–orbit coupling, and then at the isotropic Eliashberg equations, with an assumed μ* of 0.13, the conventional value (arXiv:cond-mat/9604124), which we take at the phonons' root mean square energy", "program": "dft", "known_error": "In our tests, several metals that have been made had an imaginary phonon in PBEsol, and of the 48 that didn't, three had one in r²SCAN."}, "notes": ["The DFT code relaxed the crystal again in r²SCAN, where its volume is the same. Linear response gave its harmonic phonons and their coupling to the electrons, on a mesh that stands for a supercell 12 Å wide. The electrons' smearing of 0.4 eV, with which the phonons were calculated, can hide a weak charge-density wave. For the sums over the Fermi surface, the phonons and their coupling were interpolated onto a much denser mesh.", "Spin–orbit coupling is left out, which may matter with Pt."], "caution": "Some of these results are doubtful; see the notes after them.", "values": {"electron_phonon_coupling_lambda": null, "superconducting_temperature_K": null}, "structure": {"cell": {"a": 4.23, "c": 9.909}, "sites": [["Sr", "1a", 0, 0, 0], ["Y", "1b", 0.5, 0.5, 0.4893], ["Pt", "1a", 0, 0, 0.3745], ["Pt", "1b", 0.5, 0.5, 0.1283], ["Pt", "2c", 0.5, 0, 0.7404], ["Si", "1a", 0, 0, 0.6147], ["Si", "1b", 0.5, 0.5, 0.8731], ["Si", "2c", 0.5, 0, 0.2514]], "relaxed_in": "r²SCAN", "starting_structure": "a calculated one, made by putting other elements into a structure from the Materials Project or the Crystallography Open Database and relaxing it with the learned potential PET-OMat"}, "ground_state": {"method": "r²SCAN", "program": "dft", "energy_above_hull_meV_per_atom": 15, "magnetic_order": "none"}, "notes_on_the_results": {"notes": ["No value is given. In r²SCAN it has an imaginary harmonic phonon, of 4.2i meV at q = (0.33, 0, 0) in the reciprocal axes of the cell that is given. The crystal may distort, or be held by its atoms' own motion, or the functional may be wrong. A mode this small can also come from too few k-points. In that phonon, Pt has 61% of the atoms' mean square displacement and Si 35%. That displacement is 100% in the plane of a and b. Of the mean square motion between Pt and its nearest neighbours (Si), 6% is along the bonds and the rest across them. There were 3 runs, in which the phonons' mesh, the k-points and the Fermi surface's mesh stood for supercells of the following widths. At 12, 36 and 96 Å, some phonons came out imaginary between the calculated wavevectors, and λ was 0.79. At 16, 31 and 93 Å, a calculated phonon was imaginary, at 1.5i meV. At 20, 40 and 119 Å, a calculated phonon was imaginary, at 4.2i meV. The last run that gave numbers is the one at 12, 36 and 96 Å.", "The run's numbers follow all the same. They may be far off.", "Coupling: λ = 0.79, with 0.41 states per eV per atom at r²SCAN's Fermi level. The phonons that couple have a logarithmic mean of 9.5 meV and a root mean square of 16.8 meV, so λ⟨ω²⟩ = 223 meV². That product goes inversely as the mass of the atoms that move, so it weighs light atoms most, and compares the strength of scattering only between crystals of like masses. The highest phonon is 48.0 meV.", "Phonons under 8.1 meV give half of λ. By wavevector, the 42% of the zone that couples most strongly gives half. The three lowest of the 30 branches give 48%. By the atoms that move, Sr gives 0.03, Y gives 0.04, Pt gives 0.57 and Si gives 0.15.", "Transition: the isotropic Eliashberg equations give 3.5 K with an assumed repulsion of μ* = 0.13 at the phonons' root mean square energy, 4.6 K with 0.10 and 2.7 K with 0.16. McMillan's formula gives 4.0 K, and Allen and Dynes's 4.2 K.", "The anisotropic equations, which let the gap vary over the Fermi surface as it can in a clean crystal, and follow the density of states away from the Fermi level, give 4.4 K. At a quarter of that temperature, the middle 90% of the states at the Fermi level have gaps of 0.38 to 1.00 meV, a spread of 107% of their mean.", "The coupling makes the electrons 1 + λ = 1.79 times as heavy, and with that their heat capacity over the temperature is γ = 17.44 mJ/(mol K²) per formula unit. The bands alone give a plasma energy of E = 4.7 eV and a Fermi speed of v = 0.61 × 10⁶ m/s, in the mean over directions. Without defects, the London penetration depth is then ħc√(1 + λ)/E = 56 nm. Mitrović's fit gives a superconducting gap of Δ = 0.556 meV for the isotropic transition, and so a coherence length of ħv/(πΔ(1 + λ)) = 128 nm.", "With an eighth of the points on the mesh for the Fermi surface, λ comes out 2% higher, and the transition 0.2 K higher. The full mesh's density of states is within 3% of the converged one. These numbers are from the run at 12, 36 and 96 Å. At q = (0, 0, 0.5), q = (0.5, 0, 0.5) and q = (0.5, 0.5, 0.5) in the reciprocal axes of the cell that is given, where a distortion would double the primitive cell, the phonons are merely interpolated, so an instability there could be missed. The usual correction of the interpolated phonons, from a finer mesh of k-points, couldn't be had, so they are interpolated plainly, which can put λ a fifth or more off."]}, "run_times": {"this_property": ["r²SCAN single point, 2 runs (10 atoms): 14 s (64 k-points) and 26 s (486 k-points) on 4 vCPUs (Intel Xeon).", "r²SCAN relaxation (10 atoms, 256 k-points, 3 steps): 7 s on 16 vCPUs (Intel Xeon).", "r²SCAN DFPT electron–phonon coupling with its ground state, Boltzmann resistivity and Eliashberg equations (10 atoms, 216 k-points, 8-point q-mesh, 4,096-point fine k- and q-mesh): 32 min on 60 vCPUs (Intel Xeon).", "r²SCAN DFPT electron–phonon coupling with its ground state, Boltzmann resistivity and Eliashberg equations, completed despite an imaginary phonon (10 atoms, 128 k-points, 16-point q-mesh, 3,456-point fine k- and q-mesh): 20 min on 60 vCPUs (Intel Xeon).", "r²SCAN DFPT electron–phonon coupling with its ground state, Boltzmann resistivity and Eliashberg equations, stopped early after an imaginary phonon (10 atoms, 288 k-points, 36-point q-mesh): 11 min on 60 vCPUs (Intel Xeon).", "Together these used 63 vCPU-hours."]}}